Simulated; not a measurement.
{"formula": "W3Mo", "space_group": "Cm", "property": "electric field gradients and quadrupole couplings", "method": {"name": "r²SCAN", "program": "dft", "known_error": "In our tests on 74 crystals, 83 quadrupole couplings of various elements lay typically 10% from the measured ones, and within 25% four times in five, though small ones can be far off."}, "notes": ["The gradients are for atoms at rest. Vzz is the tensor's principal value of largest size. A coupling is the size of eQVzz/h, for the isotope's tabulated quadrupole moment Q (Stone, IAEA, INDC(NDS)-0833, 2021). A site's number counts its element's sites in the structure's order.", "Spin–orbit coupling is left out, which can move the gradients at and beside W. In our tests it moved some heavy elements' by next to nothing, and Bi's in Bi₂Se₃ by over half."], "caution": "Some of these results are doubtful; see the notes after them.", "structure": {"cell": {"a": 8.951, "b": 8.95, "c": 6.329, "beta": 90}, "sites": [["W", "2a", 0, 0, 0], ["W", "2a", 0.0001, 0, 0.5004], ["W", "2a", 0.2504, 0, 0.2504], ["W", "2a", 0.5004, 0, 0], ["W", "4b", 0.0003, 0.2502, 0.2504], ["W", "4b", 0.0003, 0.2502, 0.75], ["W", "4b", 0.2502, 0.2502, 0], ["W", "4b", 0.2503, 0.2502, 0.5004], ["Mo", "2a", 0.2504, 0, 0.7501], ["Mo", "2a", 0.5003, 0, 0.5004], ["Mo", "2a", 0.7501, 0, 0.2504], ["Mo", "2a", 0.7501, 0, 0.7501]], "relaxed_in": "r²SCAN", "starting_structure": "a calculated one from the Alexandria database"}, "values": {"sites": {"W1": {"Vzz_1e21_V_per_m2": 3.58, "asymmetry": 0.71}, "W2": {"Vzz_1e21_V_per_m2": -3.74, "asymmetry": 0.76}, "W3": {"Vzz_1e21_V_per_m2": null}, "W4": {"Vzz_1e21_V_per_m2": 3.72, "asymmetry": 0.52}, "W5": {"Vzz_1e21_V_per_m2": null}, "W6": {"Vzz_1e21_V_per_m2": null}, "W7": {"Vzz_1e21_V_per_m2": 3.99, "asymmetry": 0.43}, "W8": {"Vzz_1e21_V_per_m2": 3.58, "asymmetry": 0.77}, "Mo1": {"Vzz_1e21_V_per_m2": 1.01, "asymmetry": 0.47, "Vzz_axis": "at 22° to its shortest bond (to Mo)", "isotope": "95Mo", "quadrupole_coupling_size_MHz": 0.536, "highest_NQR_line_MHz": 0.155}, "Mo2": {"Vzz_1e21_V_per_m2": 1.47, "asymmetry": 0.7, "Vzz_axis": "at 14° to its shortest bond (to Mo)", "isotope": "95Mo", "quadrupole_coupling_size_MHz": 0.782, "highest_NQR_line_MHz": 0.218}, "Mo3": {"Vzz_1e21_V_per_m2": 0.87, "asymmetry": 0.36, "Vzz_axis": "along its bonds to Mo and W", "isotope": "95Mo", "quadrupole_coupling_size_MHz": 0.462, "highest_NQR_line_MHz": 0.135}, "Mo4": {"Vzz_1e21_V_per_m2": 0.91, "asymmetry": 0.37, "Vzz_axis": "at 14° to its shortest bond (to W)", "isotope": "95Mo", "quadrupole_coupling_size_MHz": 0.484, "highest_NQR_line_MHz": 0.142}}}, "ground_state": {"method": "r²SCAN", "program": "dft", "energy_above_hull_meV_per_atom": 4, "magnetic_order": "none"}, "notes_on_the_results": {"notes": ["In 10²¹ V/m², Vzz comes out as +2.15 (asymmetry 0.31) at W3, +2.28 (asymmetry 0.63) at W5 and +2.35 (asymmetry 0.47) at W6. That isn't given as a value, since it changes much with the k-points.", "At Mo1, a coarser mesh of k-points changes the gradient by 8%.", "At Mo2, a coarser mesh of k-points changes the gradient by 10%.", "At Mo3, a coarser mesh of k-points changes the gradient by 12%.", "At Mo4, a coarser mesh of k-points changes the gradient by 23%.", "By Löwdin's projections, Mo1's d orbitals hold 5.29 electrons, and dxy + dx²−y² − (dxz + dyz)/2 − dz² is +0.01, with z along the axis of Vzz; Mo2's d orbitals hold 5.27 electrons, and dxy + dx²−y² − (dxz + dyz)/2 − dz² is +0.03, with z along the axis of Vzz; Mo4's d orbitals hold 5.30 electrons, and dxy + dx²−y² − (dxz + dyz)/2 − dz² is +0.01, with z along the axis of Vzz. These counts move charge from anions to cations, so they compare only between sites with like neighbours, and to about 0.03 electron. A positive imbalance makes Vzz more positive, but uneven p orbitals, which aren't counted, often outweigh it.", "At W1, W2, W4, W7 and W8, a coarser mesh of k-points may change the gradient by up to a quarter, or by 0.04 × 10²¹ V/m² where it is small.", "We haven't compared a gradient at W1, W2, W4, W7 and W8 with measurement, so the known error doesn't cover it."]}, "run_times": {"this_property": ["r²SCAN single point with electric field gradients, 2 runs (16 atoms): 29 s (360 k-points) and 52 s (700 k-points) on 16 vCPUs (AMD EPYC).", "r²SCAN single point (16 atoms, 360 k-points): 43 s on 16 vCPUs (AMD EPYC).", "Together these used 33 vCPU-minutes."]}}